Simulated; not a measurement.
{"formula": "FeIBr", "space_group": "P-1", "property": "electric field gradients and quadrupole couplings", "method": {"name": "r²SCAN+U+rVV10 (U = 2.5 eV on Fe)", "program": "dft", "known_error": "In our tests on 74 crystals, none a known magnet or with a U, 83 quadrupole couplings lay typically 10% from the measured ones, but small ones can be far off, and in four salts with nearly degenerate d orbitals Fe's Mössbauer splittings were mostly 1.6 to 3 times too large."}, "notes": ["The gradients are for atoms at rest. Vzz is the tensor's principal value of largest size. A coupling is the size of eQVzz/h, for the isotope's tabulated quadrupole moment Q (Stone, IAEA, INDC(NDS)-0833, 2021).", "Spin–orbit coupling is left out, which can move the gradients at and beside I. In our tests it moved some heavy elements' by next to nothing, and Bi's in Bi₂Se₃ by over half.", "The gradients are those of the magnetic state, whose order, uneven filling of the orbitals or slight distortion can give a site a gradient or an asymmetry that the structure's symmetry forbids. Where it makes a site's atoms differ, the largest is given. An NQR line leaves out the hyperfine field of that order, which would split it.", "The remaining notes are on the crystal's structure and ground state.", "In our tests on five chlorides and bromides, the gap in r²SCAN with a U was up to 1.5 eV too narrow.", "r²SCAN+U+rVV10 can choose the wrong magnetic order, or give one to a crystal that really has none.", "With a U, an order of the d orbitals can distort a crystal far more than it really does."], "caution": "Some of these results are doubtful; see the notes after them.", "values": {"sites": {"Fe": {"Vzz_1e21_V_per_m2": 18.7, "asymmetry": 0.32}, "I": {"Vzz_1e21_V_per_m2": -28.2, "asymmetry": 0.1, "isotope": "127I", "quadrupole_coupling_size_MHz": 469, "highest_NQR_line_MHz": 140}, "Br": {"Vzz_1e21_V_per_m2": -18.1, "asymmetry": 0.93, "Vzz_axis": "at 90° to its shortest bond (to Fe)", "isotope": "79Br", "quadrupole_coupling_size_MHz": 135, "highest_NQR_line_MHz": 76.8}}}, "structure": {"cell": {"a": 4.078, "b": 7.26, "c": 7.884, "alpha": 117.21, "beta": 103.59, "gamma": 91.53}, "sites": [["Fe", "2i", 0.0784, 0.2603, 0.1549], ["I", "2i", 0.1436, 0.9473, 0.2411], ["Br", "2i", 0.357, 0.5192, 0.7284]], "relaxed_in": "r²SCAN+U+rVV10 (U = 2.5 eV on Fe)", "starting_structure": "a calculated one from the Alexandria database"}, "ground_state": {"method": "r²SCAN+U+rVV10", "program": "dft", "energy_above_hull_meV_per_atom": 76, "magnetic_order": "antiferromagnetic"}, "notes_on_the_results": {"notes": ["By Löwdin's projections, Br's p orbital along the axis of Vzz holds 1.95 electrons, and the two across it 1.81 each on average. These counts move charge from anions to cations, so they compare only between sites with like neighbours, and to about 0.03 electron. In our tests an imbalance of under 0.2 electron followed the gradient poorly.", "Where the asymmetry is near 1, Vzz's sign and axis say little.", "The remaining notes are on the crystal's structure and ground state.", "The crystal's relaxation began in space group C2/m with 6 atoms in the primitive cell, and didn't keep that symmetry.", "The electrons with a U may settle in several states, and this is the lowest that a search found in this cell."]}, "run_times": {"this_property": ["r²SCAN+U+rVV10 single point with electric field gradients (12 atoms, 120 k-points, spin-polarised): 93 s on 16 vCPUs (Intel Xeon).", "r²SCAN+U+rVV10 single point (12 atoms, 120 k-points, spin-polarised): 1.8 min on 16 vCPUs (Intel Xeon).", "Together these used 54 vCPU-minutes."]}}